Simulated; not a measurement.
{"title": "Se in place of As, by its depth in GaAs(111)A-2×2", "sort": "surface segregation", "process": "epitaxy on GaAs from the vapour, or its doping, pretreatment or contamination", "equation": "Se (deep) + As (shallow) → Se (shallow) + As (deep)", "surface": "GaAs(111)A-2×2: one Ga vacancy in each 2×2 unit. It is clean.", "series": [{"series": "surface segregation, as the dopant changes (its sublattice: anion sites; crystal: GaAs; face: (111)A-2×2; cover: none)", "what_changes": "the dopant", "here": "Se"}, {"series": "surface segregation, as the face changes (dopant: Se; its sublattice: anion sites; crystal: GaAs; cover: none)", "what_changes": "the face", "here": "(111)A-2×2"}], "method": {"slab": "The slab has 10 atomic layers, and was built at the bulk's r²SCAN+rVV10 lattice constants. Its lowest two layers are held, as is the underside's ending of H on three dangling bonds in four. The top's reconstruction and cover were chosen, and weren't tested against others. The dopant was relaxed from the lattice's sites, and from those with four neighbours in the lattice also with one bond stretched. No other form, such as an interstitial, was searched for. For this record DFT relaxed all but the 33 held atoms of the slab's 126 (Ga₅₇As₅₉H₉Se), in a periodic cell of 13.83 by 13.83 Å at 60° (1.66 nm²) that is 27.5 Å high.", "dft": "Plane-wave PAW DFT in our DFT code, with a cutoff of 510 eV (around which the plane waves fade out), a 2×2 mesh of k-points shifted from Γ by 0.5 and 0.5 of a step, Gaussian smearing of 0.02 eV and a dipole correction. Structures were converged on r²SCAN+rVV10's own forces, to 0.03 eV/Å unless a doubt says otherwise, by our optimiser, in which a learned potential only chooses the next point. Each energy is then a single point with a search for lower electronic states, magnetic ones included. The values in HSE06-D3(BJ), rev-vdW-DF2 and RPBE are such single points on r²SCAN+rVV10's structures, and not those methods' own minima or saddles. RPBE has no dispersion term, so can put a state that dispersion binds, as it does a large adsorbed molecule, far too high. The values on a finer k-mesh are single points on the same structures.", "search": "Each slab was relaxed by DFT from the built lattice, with no search for rebuilt forms, so a lower form may exist.", "warnings": "The optimiser's points go through the program's interface for dynamics, which can warn of a trajectory's energy whenever the search jumps to an unrelated structure. A real change of electronic state at a given structure shows against its single point, and is then listed as a doubt."}, "known_errors": ["This sort of step missed our check against measurements. Against 6 measured segregation enthalpies on Si(001) and Ge(001), r²SCAN+rVV10 was off by 0.29 eV on average (53% of their mean size), and too low in 4. On the same structures the error was 0.30 eV (53%) in HSE06-D3(BJ), 0.26 eV (47%) in rev-vdW-DF2, 0.28 eV (51%) in RPBE. Of 9 differences over 0.3 eV between those cases, r²SCAN+rVV10 had the right sign in 8, and was off by 0.39 eV (72%) on average. The references are all one laboratory's, from growth that may not have reached equilibrium, and no compound was checked.", "On our structures, mostly of non-metals, VASP's single points repeated 133 of r²SCAN+rVV10's barriers to 0.008 eV on average (1% of their mean size), and 159 reaction energies to 0.012 eV (1%). A finer k-mesh moved such values by under 0.01 eV on average (under 1%), and by 0.17 eV at most.", "Segregation energies can depend more on the k-mesh than that average, where the dopant gives a carrier. A dopant can also give its carrier to the surface's own states, and its energy then needn't have levelled off by the deep reference's layer.", "Energies are electronic ones, extrapolated to no smearing, with no zero-point, thermal or entropy terms and no spin–orbit coupling. They hold for this slab and coverage, and the slab's size wasn't varied for this case."], "doubts": ["Some of these results are doubtful; see the notes after them."], "values": [{"quantity": "segregation energy to the second atomic layer (a fourfold site)", "definition": "The neutral slab's energy with the Se atom there, less that with it in the sixth atomic layer, so it's negative where the shallower site is favoured. There is one Se atom to 166 Å² of the face, so neither state is the dilute bulk's. Where a layer has several such sites, the lowest counts. A state whose carrier was spread out was also relaxed from the structure and moments of one in which it's trapped.", "eV": {"r²SCAN+rVV10": -0.18, "HSE06-D3(BJ)": -0.22, "rev-vdW-DF2": -0.11, "RPBE": -0.18, "r²SCAN+rVV10 on a finer k-mesh": -0.14}, "agreement": "The slab's 3 methods with dispersion agree on the sign, and span 0.11 eV, or 61% of r²SCAN+rVV10's value. RPBE, without dispersion, has the same sign as r²SCAN+rVV10."}, {"quantity": "segregation energy to the second atomic layer (a threefold site)", "definition": "As for the value before, at this site.", "eV": {"r²SCAN+rVV10": -0.59, "HSE06-D3(BJ)": -0.63, "rev-vdW-DF2": -0.37, "RPBE": -0.46, "r²SCAN+rVV10 on a finer k-mesh": -0.55}, "agreement": "The slab's 3 methods with dispersion agree on the sign, and span 0.26 eV, or 44% of r²SCAN+rVV10's value. RPBE, without dispersion, has the same sign as r²SCAN+rVV10."}, {"quantity": "segregation energy to the fourth atomic layer", "definition": "As for the value before, at this site.", "eV": {"r²SCAN+rVV10": -0.12, "HSE06-D3(BJ)": -0.15, "rev-vdW-DF2": -0.09, "RPBE": -0.1, "r²SCAN+rVV10 on a finer k-mesh": -0.15}, "agreement": "The slab's 3 methods with dispersion agree on the sign, and span 0.06 eV, or 50% of r²SCAN+rVV10's value. RPBE, without dispersion, has the same sign as r²SCAN+rVV10."}], "notes": ["HSE06-D3(BJ)'s values are less sure, since the program warned of the state “Se in the fourth atomic layer” (gap may close).", "In HSE06-D3(BJ) the total moment of the state “Se in the sixth atomic layer” doesn't fit the number of electrons, since levels are partly filled over the k-points. A state with a gap may lie lower in that method.", "In HSE06-D3(BJ) the atoms' moments differ much from r²SCAN+rVV10's in the state “Se in the fourth atomic layer”."], "states": {"about": "All of these are r²SCAN+rVV10's, unless a key names another method. An atom's number is its place in the cell, and a bonded neighbour is any atom within about 1.3 times the sum of the covalent radii, which at a saddle can be a mere contact. Atoms' moments are Hirshfeld's. A slab's gap and edges are those of the whole thin slab at its k-points, surface states and underside included, so they aren't the material's own. Those points omit Γ, so they can overstate even the slab's gap, and serve only to compare states. The dipole is the whole cell's, and is positive where its positive end is on top.", "each": [{"state": "Se in the second atomic layer (a fourfold site)", "formula": "Ga₅₇As₅₉H₉Se", "forms_relaxed_by_dft": 2, "bonded_neighbours_Å": {"Se14": "Ga26 2.51, Ga4 2.56, Ga2 2.56, Ga5 2.75"}, "bader_charges_e": {"Se14": -0.82}, "moments_muB": {"cell": 1.0, "Ga5": 0.48}, "gap_eV": {"r²SCAN+rVV10": 0.64, "HSE06-D3(BJ)": 0.89}, "band_edges_from_the_vacuum_eV": {"r²SCAN+rVV10": {"highest_filled": -3.96, "lowest_empty": -3.32}, "HSE06-D3(BJ)": {"highest_filled": -3.98, "lowest_empty": -3.1}}, "dipole_e_Å": -0.03, "positions_Å": "Ga2 5.66 1.73 20.67; Ga4 9.50 3.95 20.67; Ga5 5.63 6.22 21.37; Se14 6.94 3.95 20.54; Ga26 6.92 3.99 18.03"}, {"state": "Se in the second atomic layer (a threefold site)", "formula": "Ga₅₇As₅₉H₉Se", "forms_relaxed_by_dft": 1, "bonded_neighbours_Å": {"Se13": "Ga3 2.39, Ga25 2.49, Ga4 2.55"}, "bader_charges_e": {"Se13": -0.73}, "moments_muB": {"cell": 1.0, "Ga4": 0.49, "As17": 0.12}, "gap_eV": {"r²SCAN+rVV10": 0.82, "HSE06-D3(BJ)": 1.07}, "band_edges_from_the_vacuum_eV": {"r²SCAN+rVV10": {"highest_filled": -4.15, "lowest_empty": -3.34}, "HSE06-D3(BJ)": {"highest_filled": -4.2, "lowest_empty": -3.12}}, "dipole_e_Å": -0.03, "positions_Å": "Ga3 12.70 2.11 20.67; Ga4 9.34 4.07 21.38; Se13 10.33 1.87 20.51; Ga25 10.38 2.01 18.03"}, {"state": "Se in the fourth atomic layer", "formula": "Ga₅₇As₅₉H₉Se", "forms_relaxed_by_dft": 5, "bonded_neighbours_Å": {"Se37": "Ga49 2.52, Ga26 2.55, Ga25 2.58, Ga23 2.59"}, "bader_charges_e": {"Se37": -0.8}, "gap_eV": {"r²SCAN+rVV10": 0.0, "HSE06-D3(BJ)": 0.14}, "band_edges_from_the_vacuum_eV": {"HSE06-D3(BJ)": {"highest_filled": -3.2, "lowest_empty": -3.06}}, "dipole_e_Å": -0.07, "positions_Å": "Ga23 6.86 -0.09 18.22; Ga25 10.48 2.00 18.22; Ga26 6.87 4.08 18.15; Se37 8.07 2.00 17.30; Ga49 8.06 2.01 14.78"}, {"state": "Se in the sixth atomic layer", "formula": "Ga₅₇As₅₉H₉Se", "forms_relaxed_by_dft": 5, "bonded_neighbours_Å": {"Se59": "Ga71 2.50, Ga49 2.55, Ga47 2.55, Ga57 2.55"}, "bader_charges_e": {"Se59": -0.81}, "gap_eV": {"r²SCAN+rVV10": 0.0, "HSE06-D3(BJ)": 0.0}, "dipole_e_Å": -0.27, "positions_Å": "Ga47 11.64 0.00 14.92; Ga49 8.01 2.10 14.92; Ga57 8.01 -2.09 14.92; Se59 9.22 0.01 14.12; Ga71 9.22 0.00 11.62"}]}, "notes_on_the_results": {"doubts": ["In the deep reference the dopant's carrier is spread out, while with the dopant in some shallower sites it's trapped on one other atom. Those values include that trapping, which a hybrid tends to favour.", "As DFT relaxed the state “Se in the second atomic layer (a fourfold site)”, Ga5–Se14 formed."]}, "run_times": ["r²SCAN+rVV10 relaxation in our DFT code, with the learned potential PET-MAD choosing the steps, 13 runs (126 atoms): 364 to 9,864 s each on 32 vCPUs (AMD EPYC, Intel Xeon).", "r²SCAN+rVV10 single point in our DFT code, with a search for lower electronic states, 13 runs (126 atoms): 242 to 1,203 s each on 32 vCPUs (AMD EPYC, Intel Xeon).", "rev-vdW-DF2 single point in our DFT code, with a search for lower electronic states, 4 runs (126 atoms): 200 to 594 s each on 32 vCPUs (AMD EPYC, Intel Xeon).", "RPBE single point in our DFT code, with a search for lower electronic states, 4 runs (126 atoms): 200 to 685 s each on 32 vCPUs (AMD EPYC, Intel Xeon).", "HSE06-D3(BJ) single point in our DFT code, with a search for lower electronic states, 4 runs (126 atoms): 47 to 49 s each on one H100.", "r²SCAN+rVV10 single point in our DFT code, with a search for lower electronic states, 4 runs (126 atoms): 598 to 779 s each on 60 vCPUs (AMD EPYC, Intel Xeon)."]}